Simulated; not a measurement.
{"series": "Crystals in I4/mcm with 2 Rh and 4 X in the primitive cell: Hall coefficients", "what_changes": "the element X, and at times its site or the structure's type", "about": "These values are gathered from the members' own records, and the series may have further members that aren't given here. A pair of members is compared in the methods that have both. The methods disagree on it if two put it in opposite orders, each by more than any stated margin, and it's otherwise too close to tell if one is within that margin. Signs are counted likewise. A percentage is null where the mean size is within the margin. Agreement between methods doesn't show that they're right.", "quantities": [{"quantity": "the mean weak-field Hall coefficient at 295 K, for equal mean free paths, in 1e-10 m³/C", "methods_and_checks": ["Plane-wave PAW DFT, on perfect crystals at zero pressure, some of which may really be disordered, or stable only at another pressure or temperature. The main method is r²SCAN. Every method takes the main one's 0 K lattice. The transport is semiclassical, and the scattering isn't calculated: all states are assumed to have equal paths. The mean is a third of the Hall tensor's trace, and is negative for electrons. Our Hall coefficients missed their lab check, which was fixed beforehand for equal paths. In 15 nonmagnetic compounds at room temperature, two of them silicides and none an aluminide, the main method's differed from the measured ones by a median 59%, with one sign wrong, and 5 of 14 elements' signs were wrong too. For equal times the compounds' differed by 57%, with no sign wrong. With the phonons' own scattering they differed by 39%, with no sign wrong, in the 14 that gave a value. Most of the measurements are of films or were read off figures, and three doubtful ones were left out. Other studies of three of our worst misses, which we looked for only afterwards, differ from those used by up to tenfold and lie nearer to ours, so these figures may overstate our errors up to twofold."], "members": [{"member": "Zr2Rh (I4/mcm)", "note": "In HSE06 the program warned of a possible lower state, with a gap or unpaired spins, though true metals can get that warning too. None was searched for. Its lattice has imaginary harmonic phonons at 295 K in r²SCAN, of up to 8.6i meV. Whether the real crystal keeps this structure wasn't calculated. In r²SCAN its bands' parts of the mean Hall coefficient for equal paths nearly cancel, so unequal scattering could change even its sign.", "r²SCAN": 0.388, "PBEsol": 0.214, "LAK": 0.721, "HSE06": 0.468, "r²SCAN with spin–orbit coupling": 0.321}, {"member": "RhSn2 (I4/mcm)", "note": "In HSE06 the program warned of a possible lower state, with a gap or unpaired spins, though true metals can get that warning too. None was searched for. In r²SCAN its bands' parts of the mean Hall coefficient for equal paths nearly cancel, so unequal scattering could change even its sign.", "r²SCAN": 1.7, "PBEsol": 0.631, "LAK": 1.41, "HSE06": 1.99, "r²SCAN with spin–orbit coupling": 1.65}, {"member": "RhPb2 (I4/mcm)", "note": "In HSE06 the program warned of a possible lower state, with a gap or unpaired spins, though true metals can get that warning too. None was searched for. The mean Hall coefficient's sign depends on the scattering: r²SCAN's for equal paths is the opposite of that for equal times, and so may be wrong. In r²SCAN its bands' parts of the mean Hall coefficient for equal paths nearly cancel, so unequal scattering could change even its sign.", "r²SCAN": -0.202, "PBEsol": -0.836, "LAK": -0.131, "HSE06": -0.132, "r²SCAN with spin–orbit coupling": -0.28}], "agreement": {"margin": 0.05, "all methods": {"on_each_member's_sign": {"agree": 3, "disagree": 0}, "on_each_pair's_order": {"agree": 3, "disagree": 0}}, "PBEsol against r²SCAN": {"on_each_member's_sign": {"agree": 3, "disagree": 0}, "on_each_pair's_order": {"agree": 3, "disagree": 0}, "mean_difference": -0.626, "mean_absolute_difference_as_percent_of_the_mean_size": 82.0, "mean_absolute_difference_in_changes_between_members_as_percent_of_their_mean_size": 47.1}, "LAK against r²SCAN": {"on_each_member's_sign": {"agree": 3, "disagree": 0}, "on_each_pair's_order": {"agree": 3, "disagree": 0}, "mean_difference": 0.038, "mean_absolute_difference_as_percent_of_the_mean_size": 30.3, "mean_absolute_difference_in_changes_between_members_as_percent_of_their_mean_size": 32.8}, "HSE06 against r²SCAN": {"on_each_member's_sign": {"agree": 3, "disagree": 0}, "on_each_pair's_order": {"agree": 3, "disagree": 0}, "mean_difference": 0.147, "mean_absolute_difference_as_percent_of_the_mean_size": 19.2, "mean_absolute_difference_in_changes_between_members_as_percent_of_their_mean_size": 11.6}, "r²SCAN with spin–orbit coupling against r²SCAN": {"on_each_member's_sign": {"agree": 3, "disagree": 0}, "on_each_pair's_order": {"agree": 3, "disagree": 0}, "mean_difference": -0.065, "mean_absolute_difference_as_percent_of_the_mean_size": 8.5, "mean_absolute_difference_in_changes_between_members_as_percent_of_their_mean_size": 1.5}}}, {"quantity": "the mean weak-field Hall coefficient at 295 K, for equal relaxation times, in 1e-10 m³/C", "methods_and_checks": ["Plane-wave PAW DFT, on perfect crystals at zero pressure, some of which may really be disordered, or stable only at another pressure or temperature. The main method is r²SCAN. Every method takes the main one's 0 K lattice. The transport is semiclassical, and the scattering isn't calculated: all states are assumed to have equal times. The mean is a third of the Hall tensor's trace, and is negative for electrons. Our Hall coefficients missed their lab check, which was fixed beforehand for equal paths. In 15 nonmagnetic compounds at room temperature, two of them silicides and none an aluminide, the main method's differed from the measured ones by a median 59%, with one sign wrong, and 5 of 14 elements' signs were wrong too. For equal times the compounds' differed by 57%, with no sign wrong. With the phonons' own scattering they differed by 39%, with no sign wrong, in the 14 that gave a value. Most of the measurements are of films or were read off figures, and three doubtful ones were left out. Other studies of three of our worst misses, which we looked for only afterwards, differ from those used by up to tenfold and lie nearer to ours, so these figures may overstate our errors up to twofold."], "members": [{"member": "Zr2Rh (I4/mcm)", "note": "In HSE06 the program warned of a possible lower state, with a gap or unpaired spins, though true metals can get that warning too. None was searched for. Its lattice has imaginary harmonic phonons at 295 K in r²SCAN, of up to 8.6i meV. Whether the real crystal keeps this structure wasn't calculated. In r²SCAN its bands' parts of the mean Hall coefficient for equal paths nearly cancel, so unequal scattering could change even its sign.", "r²SCAN": 0.227, "PBEsol": -0.293, "LAK": 0.666, "HSE06": 0.642, "r²SCAN with spin–orbit coupling": 0.267}, {"member": "RhSn2 (I4/mcm)", "note": "In HSE06 the program warned of a possible lower state, with a gap or unpaired spins, though true metals can get that warning too. None was searched for. In r²SCAN its bands' parts of the mean Hall coefficient for equal paths nearly cancel, so unequal scattering could change even its sign.", "r²SCAN": 2.54, "PBEsol": 1.58, "LAK": 2.57, "HSE06": 2.86, "r²SCAN with spin–orbit coupling": 2.47}, {"member": "RhPb2 (I4/mcm)", "note": "In HSE06 the program warned of a possible lower state, with a gap or unpaired spins, though true metals can get that warning too. None was searched for. The mean Hall coefficient's sign depends on the scattering: r²SCAN's for equal paths is the opposite of that for equal times, and so may be wrong. In r²SCAN its bands' parts of the mean Hall coefficient for equal paths nearly cancel, so unequal scattering could change even its sign.", "r²SCAN": 1.63, "PBEsol": 1.53, "LAK": 1.56, "HSE06": 1.15, "r²SCAN with spin–orbit coupling": 4.97}], "agreement": {"margin": 0.05, "all methods": {"on_each_member's_sign": {"agree": 2, "disagree": 1}, "on_each_pair's_order": {"agree": 2, "disagree": 1}}, "PBEsol against r²SCAN": {"on_each_member's_sign": {"agree": 2, "disagree": 1}, "on_each_pair's_order": {"agree": 2, "disagree": 0, "too_close_to_tell": 1}, "mean_difference": -0.527, "mean_absolute_difference_as_percent_of_the_mean_size": 35.9, "mean_absolute_difference_in_changes_between_members_as_percent_of_their_mean_size": 37.2}, "LAK against r²SCAN": {"on_each_member's_sign": {"agree": 3, "disagree": 0}, "on_each_pair's_order": {"agree": 3, "disagree": 0}, "mean_difference": 0.133, "mean_absolute_difference_as_percent_of_the_mean_size": 12.3, "mean_absolute_difference_in_changes_between_members_as_percent_of_their_mean_size": 22.0}, "HSE06 against r²SCAN": {"on_each_member's_sign": {"agree": 3, "disagree": 0}, "on_each_pair's_order": {"agree": 3, "disagree": 0}, "mean_difference": 0.085, "mean_absolute_difference_as_percent_of_the_mean_size": 27.6, "mean_absolute_difference_in_changes_between_members_as_percent_of_their_mean_size": 38.7}, "r²SCAN with spin–orbit coupling against r²SCAN": {"on_each_member's_sign": {"agree": 3, "disagree": 0}, "on_each_pair's_order": {"agree": 2, "disagree": 1}, "mean_difference": 1.1, "mean_absolute_difference_as_percent_of_the_mean_size": 78.5, "mean_absolute_difference_in_changes_between_members_as_percent_of_their_mean_size": 147.4}}}, {"quantity": "the transverse magnetoresistance at 295 K, in 10 T and for a path of 10 nm, in %", "methods_and_checks": ["Plane-wave PAW DFT, on perfect crystals at zero pressure, some of which may really be disordered, or stable only at another pressure or temperature. The main method is r²SCAN. Every method takes the main one's 0 K lattice. The transport is semiclassical, and the scattering isn't calculated: all states are assumed to have equal paths. It's a mean over three axes at right angles, and has no lab check."], "members": [{"member": "Zr2Rh (I4/mcm)", "note": "In HSE06 the program warned of a possible lower state, with a gap or unpaired spins, though true metals can get that warning too. None was searched for. Its lattice has imaginary harmonic phonons at 295 K in r²SCAN, of up to 8.6i meV. Whether the real crystal keeps this structure wasn't calculated.", "r²SCAN": 2.1, "PBEsol": 2.4, "LAK": 2.0, "HSE06": 1.8, "r²SCAN with spin–orbit coupling": 2.0}, {"member": "RhSn2 (I4/mcm)", "note": "In HSE06 the program warned of a possible lower state, with a gap or unpaired spins, though true metals can get that warning too. None was searched for.", "r²SCAN": 2.3, "PBEsol": 2.6, "LAK": 2.0, "HSE06": 2.0, "r²SCAN with spin–orbit coupling": 2.0}, {"member": "RhPb2 (I4/mcm)", "note": "In HSE06 the program warned of a possible lower state, with a gap or unpaired spins, though true metals can get that warning too. None was searched for.", "r²SCAN": 2.9, "PBEsol": 3.1, "LAK": 2.9, "HSE06": 2.9, "r²SCAN with spin–orbit coupling": 2.1}], "agreement": {"margin": 0.01, "all methods": {"on_each_member's_sign": {"agree": 3, "disagree": 0}, "on_each_pair's_order": {"agree": 2, "disagree": 0, "too_close_to_tell": 1}}, "PBEsol against r²SCAN": {"on_each_member's_sign": {"agree": 3, "disagree": 0}, "on_each_pair's_order": {"agree": 3, "disagree": 0}, "mean_difference": 0.267, "mean_absolute_difference_as_percent_of_the_mean_size": 11.0, "mean_absolute_difference_in_changes_between_members_as_percent_of_their_mean_size": 12.5}, "LAK against r²SCAN": {"on_each_member's_sign": {"agree": 3, "disagree": 0}, "on_each_pair's_order": {"agree": 2, "disagree": 0, "too_close_to_tell": 1}, "mean_difference": -0.133, "mean_absolute_difference_as_percent_of_the_mean_size": 5.5, "mean_absolute_difference_in_changes_between_members_as_percent_of_their_mean_size": 37.5}, "HSE06 against r²SCAN": {"on_each_member's_sign": {"agree": 3, "disagree": 0}, "on_each_pair's_order": {"agree": 3, "disagree": 0}, "mean_difference": -0.2, "mean_absolute_difference_as_percent_of_the_mean_size": 8.2, "mean_absolute_difference_in_changes_between_members_as_percent_of_their_mean_size": 37.5}, "r²SCAN with spin–orbit coupling against r²SCAN": {"on_each_member's_sign": {"agree": 3, "disagree": 0}, "on_each_pair's_order": {"agree": 2, "disagree": 0, "too_close_to_tell": 1}, "mean_difference": -0.4, "mean_absolute_difference_as_percent_of_the_mean_size": 16.4, "mean_absolute_difference_in_changes_between_members_as_percent_of_their_mean_size": 87.5}}}]}